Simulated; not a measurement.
{"formula": "La5Mg2Sn", "space_group": "I4/mmm", "property": "Mössbauer parameters", "of": {"nucleus": "119Sn"}, "method": {"name": "r²SCAN", "program": "dft", "known_error": "In our tests its isomer shifts missed 27 measured ones by 0.12 mm/s on average, and its splittings were typically a quarter off, and too large for tin(II)."}, "notes": ["The parameters are for atoms at rest. Velocities are for the γ ray of 23.87 keV. The splitting has the sign of eQVzz, for the excited level's tabulated quadrupole moment Q of −132 mb (Stone, IAEA, INDC(NDS)-0833, 2021).", "The hyperfine field rests on the calculated magnetic order, leaves out its orbital and dipolar parts, and isn't given as a value. At Sb in Pd₂MnSb it was 15% too large (Phys. Rev. C 13, OSTI 7362589).", "The isomer shift is against CaSnO₃ or SnO₂, from the density at the nucleus by a straight line that is fitted to the measured shifts of 27 sites. How well it ranks similar crystals hasn't been tested.", "Spin–orbit coupling is left out, which can move the gradients at and beside Sn. In our tests it moved some heavy elements' by next to nothing, and Bi's in Bi₂Se₃ by over half.", "The gradients are those of the magnetic state, whose order, uneven filling of the orbitals or slight distortion can give a site a gradient or an asymmetry that the structure's symmetry forbids.", "The remaining notes are on the crystal's structure and ground state.", "r²SCAN can give a metal moments that are too large, or that the real one lacks, and can choose the wrong order."], "structure": {"cell": {"a": 8.32, "c": 7.482}, "sites": [["La", "2a", 0, 0, 0], ["La", "8f", 0.25, 0.25, 0.25], ["Mg", "4c", 0, 0.5, 0], ["Sn", "2b", 0, 0, 0.5]], "relaxed_in": "r²SCAN", "starting_structure": "a calculated one from the Alexandria database"}, "values": {"sites": {"Sn": {"isomer_shift_mm_per_s": 1.89, "quadrupole_splitting_mm_per_s": 0.36, "Vzz_1e21_V_per_m2": -4.37, "asymmetry": 0, "Vzz_axis": "along c (towards a neighbouring La)", "contact_hyperfine_field_T": null}}}, "ground_state": {"method": "r²SCAN", "program": "dft", "energy_above_hull_meV_per_atom": 90, "magnetic_order": "antiferromagnetic"}, "notes_on_the_results": {"notes": ["At Sn the calculation gives a contact hyperfine field of size 3.7 T.", "By Löwdin's projections, Sn's valence shell holds 1.41 s and 3.14 p electrons, of which the p orbital along the axis of Vzz holds 1.03 electrons, and the two across it 1.05 each on average. These counts move charge from anions to cations, so they compare only between sites with like neighbours, and to about 0.03 electron. In our tests an imbalance of under 0.2 electron followed the gradient poorly. In a few test crystals an s electron was worth about +3.6 mm/s of shift, and a p electron −0.4.", "The remaining notes are on the crystal's structure and ground state.", "Another structure of this formula, one built by analogy with a form of La₅Zn₂Sn, in space group I4/mcm, lies 17 meV per atom below the crystal."]}, "run_times": {"this_property": ["r²SCAN single point with electric field gradients, 2 runs (16 atoms, spin-polarised): 36 s (180 k-points) and 45 s (360 k-points) on 16 vCPUs (AMD EPYC).", "r²SCAN single point (16 atoms, 180 k-points, spin-polarised): 46 s on 16 vCPUs (AMD EPYC).", "Together these used 34 vCPU-minutes."]}}